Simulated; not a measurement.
{"formula": "Mg3Zn9Ga2", "space_group": "Immm", "property": "Bader charges", "method": {"name": "r²SCAN, with Bader's analysis of the density", "program": "our DFT code", "known_error": "In our tests on over 100 crystals, our DFT code's and VASP's mean charges of an element differed by 0.01 e in the median, and by about 0.3 e at most, in perchlorates, where our DFT code's match a calculation with all the electrons."}, "notes": ["Sites are numbered by element in the order of the structure's list, and are given only where an element's atoms differ by 0.05 e or more.", "A Bader charge is not an oxidation state: in a salt it's usually smaller, and in an alloy it also counts how the atoms share the space.", "Our own script averages the atoms' charges, and gives any maximum of the density on a bond between two like atoms of a non-metal or metalloid to those atoms.", "Electrons between the atoms, as in an electride, count as an atom's unless the density has a maximum there."], "structure": {"cell": {"a": 4.105, "b": 9.879, "c": 11.265}, "sites": [["Mg", "2a", 0, 0, 0], ["Mg", "4i", 0, 0, 0.2798], ["Zn", "2d", 0.5, 0, 0.5], ["Zn", "8l", 0, 0.2795, 0.1558], ["Zn", "8l", 0, 0.3746, 0.3681], ["Ga", "4h", 0, 0.1628, 0.5]], "relaxed_in": "r²SCAN", "starting_structure": "a calculated one from the Alexandria database"}, "values": {"mean_charges_e": {"Mg": 1.58, "Zn": -0.43, "Ga": -0.41}, "charges_of_unlike_sites_e": {"Zn1": -0.21, "Zn2": -0.21, "Zn3": -0.71}, "mean_basin_volumes_Å3": {"Mg": 6.6, "Zn": 18.9, "Ga": 19.3}}, "ground_state": {"method": "r²SCAN", "program": "our DFT code", "energy_above_hull_meV_per_atom": 72, "magnetic_order": "none"}, "run_times": {"this_property": ["Our DFT code, r²SCAN single point with Bader charges (14 atoms, 375 k-points): 19 s on 16 vCPUs (AMD EPYC)."]}}